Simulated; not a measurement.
{"formula": "NaTl3Mn2Cl8", "space_group": "P-3m1", "property": "magnetic ordering temperature, exchange couplings and magnons", "method": {"name": "r²SCAN+U+rVV10 (U = 1.7 eV on Mn) fit to collinear orders' energies, with a classical Monte Carlo", "program": "The DFT code and UppASD 6.0.2", "known_error": "On oxides and fluorides with a U it was mostly too low, and came within a quarter of the measured ordering temperature for 7 of 9 in our first test but only 1 of 11 in a second, where it gave 0.1 to 2 times the measured one, and it was far too high for a ferromagnetic iodide."}, "notes": ["The couplings are from the energies of collinear orders, with the relaxed crystal held. 12 runs were made, in cells of up to 28 atoms. The k-meshes have 16 to 36 points.", "The Curie–Weiss temperature is much rougher than an ordering temperature, and can have the wrong sign where couplings compete.", "A coupling's neighbours are the number of such pairs that an atom of its first site has, on average.", "With the same couplings, quantum spins S would have mean-field and Curie–Weiss temperatures (S + 1)/S times as large as these classical ones.", "With a U the couplings and magnons may still be too strong. Classical spins order too low, which can hide that in the temperature.", "The values leave out spin–orbit coupling.", "The remaining notes are on the crystal's structure and ground state.", "In our tests on five chlorides and bromides, the gap in r²SCAN with a U was up to 1.5 eV too narrow.", "With spin–orbit coupling a gap in r²SCAN+U+rVV10 is usually too narrow, so it needn't be nearer the real one than the gap without.", "r²SCAN+U+rVV10 can choose the wrong magnetic order, or give one to a crystal that really has none."], "caution": "Some of these results are doubtful; see the notes after them.", "structure": {"cell": {"a": 7.134, "c": 9.014}, "sites": [["Na", "1a", 0, 0, 0], ["Tl", "1b", 0, 0, 0.5], ["Tl", "2d", "1/3", "2/3", 0.1059], ["Mn", "2d", "1/3", "2/3", 0.6878], ["Cl", "2d", "1/3", "2/3", 0.432], ["Cl", "6i", 0.1628, 0.8372, 0.8048]], "relaxed_in": "r²SCAN+U+rVV10 (U = 1.7 eV on Mn)", "starting_structure": "a calculated one from the Alexandria database"}, "values": {"neel_temperature_K": 0.9, "mean_field_temperature_K": 2.6, "curie_weiss_temperature_K": -7.3, "model_keeps_the_order": true, "magnon_bandwidth_meV": 0.45, "mean_spins_with_what_they_induce_μB": {"Mn": 5.0}, "chief_couplings": [{"pair": "Mn–Mn", "distance_Å": 5.33, "neighbours": 3, "spins": "67% opposed", "J_meV": -0.12}, {"pair": "Mn–Mn", "distance_Å": 6.97, "neighbours": 3, "spins": "67% opposed", "J_meV": -0.21}, {"pair": "Mn–Mn", "distance_Å": 7.13, "neighbours": 6, "spins": "67% opposed", "J_meV": -0.16}, {"pair": "Mn–Mn", "distance_Å": 9.01, "neighbours": 2, "spins": "parallel", "J_meV": 0.02}]}, "ground_state": {"method": "r²SCAN+U+rVV10", "program": "dft", "energy_above_hull_meV_per_atom": 84, "magnetic_order": "antiferromagnetic"}, "notes_on_the_results": {"notes": ["They are fitted to E = −Σ J e·e over pairs of unit vectors, so a positive J favours parallel spins. There are 5 couplings, out to 9.0 Å, which take in those of longer bonds. Of the couplings, 1 is too small to tell from none, and taken as none. The fit misses the energies by 0.00 meV per spin, where those energies span 1.3 meV per spin.", "All of one atom's couplings add up to: Mn +0.68 meV. In such a sum each counts as positive where it favours this order. In the model, parallel spins lie 1.3 meV per spin above this order, with the structure held.", "This order isn't quite stable in the model, but cooling it in UppASD finds nothing that is lower by a thousandth of its energy.", "In one direction its order has next to no stiffness, since its layers or chains are hardly coupled or since couplings cancel, and a lone layer or chain of such spins never quite orders. So the Monte Carlo's figure is only an estimate: the temperature at which the order spreads across the finite sample that was simulated, or across one of its layers. Whether and where the real crystal orders would depend on its anisotropy and on quantum fluctuations, which are left out. Couplings that oppose this order cancel 49% of those that favour it. The Monte Carlo's figure is sensitive to errors in that share.", "The magnons are from linear spin-wave theory without anisotropy, and long waves travel at 0.21 km/s in the fastest direction. The long waves' speed in the slowest direction couldn't be settled. But the long waves depend too much on distant couplings for that to be given as a value.", "The remaining notes are on the crystal's structure and ground state.", "The ground state's band edges weren't searched for again with spin–orbit coupling, so its gap with that may be too wide."]}, "run_times": {"this_property": ["r²SCAN+U+rVV10 single point, 10 runs (28 atoms, spin-polarised): from 10 s to 28 s (both of those: 18 k-points) on 16 vCPUs (Intel Xeon), summing to 2.7 min.", "r²SCAN+U+rVV10 single point, 2 runs (14 atoms, 36 k-points, spin-polarised): 17 to 23 s each on 4 vCPUs (Intel Xeon).", "UppASD, classical Heisenberg Monte Carlo temperature scan with the model's ground state and spin waves (4 spins and 28 couplings per cell, supercells of some thousands of spins): 39 s on 16 vCPUs (AMD EPYC).", "Together these used 57 vCPU-minutes."]}}